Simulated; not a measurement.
{"formula": "KNaY2F8", "space_group": "Pmmm", "property": "electric field gradients and quadrupole couplings", "method": {"name": "r²SCAN", "program": "dft", "known_error": "In our tests on 74 crystals, 83 quadrupole couplings of various elements lay typically 10% from the measured ones, and within 25% four times in five, though small ones can be far off."}, "notes": ["The gradients are for atoms at rest. Vzz is the tensor's principal value of largest size. A coupling is the size of eQVzz/h, for the isotope's tabulated quadrupole moment Q (Stone, IAEA, INDC(NDS)-0833, 2021). A site's number counts its element's sites in the structure's order.", "The remaining notes are on the crystal's structure and ground state.", "The gap of a halide in r²SCAN is typically 25 to 35% too narrow, by our tests."], "caution": "Some of these results are doubtful; see the notes after them.", "values": {"sites": {"K": {"Vzz_1e21_V_per_m2": -2.28, "asymmetry": 0.03, "isotope": "39K", "quadrupole_coupling_size_MHz": 3.33, "highest_NQR_line_MHz": 1.66}, "Na": {"Vzz_1e21_V_per_m2": -0.67, "asymmetry": 0.1, "Vzz_axis": "along b", "isotope": "23Na", "quadrupole_coupling_size_MHz": 1.7, "highest_NQR_line_MHz": 0.85}, "Y": {"Vzz_1e21_V_per_m2": 2.95, "asymmetry": 0.09}, "F1": {"Vzz_1e21_V_per_m2": 3.73, "asymmetry": 0.33}, "F2": {"Vzz_1e21_V_per_m2": -3.33, "asymmetry": 0.33}, "F3": {"Vzz_1e21_V_per_m2": -3.01, "asymmetry": 0.93}}}, "structure": {"cell": {"a": 3.829, "b": 5.823, "c": 7.636}, "sites": [["K", "1a", 0, 0, 0], ["Na", "1c", 0, 0, 0.5], ["Y", "2t", 0.5, 0.5, 0.2544], ["F", "2o", 0.5, 0.2904, 0], ["F", "2p", 0.5, 0.2759, 0.5], ["F", "4u", 0, 0.2833, 0.2605]], "relaxed_in": "r²SCAN", "starting_structure": "a calculated one from the Alexandria database"}, "ground_state": {"method": "r²SCAN", "program": "dft", "energy_above_hull_meV_per_atom": 37, "magnetic_order": "none"}, "notes_on_the_results": {"notes": ["Where the asymmetry is near 1, Vzz's sign and axis say little."]}, "run_times": {"this_property": ["r²SCAN single point with electric field gradients (12 atoms, 240 k-points): 14 s on 4 vCPUs (Intel Xeon)."]}}